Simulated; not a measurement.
{"formula": "Mg2PtAu", "space_group": "P4/mmm", "property": "plasma frequency and Fermi velocity", "method": {"name": "r²SCAN", "program": "The DFT code and BoltzTraP2 26.3.1", "known_error": "In our tests on 28 metals, its plasma frequencies missed the measured ones by 13% in the median and were mostly too high, most of all in the magnets Fe and FeSn, at 1.7 and 2.6 times the measured."}, "notes": ["BoltzTraP2 interpolated the bands from 1270 irreducible k-points. The sums over the Fermi surface are at 300 K, without spin–orbit coupling. The plasma frequency is Drude's, unscreened. All electrons are taken to have one mean free path λ, which isn't calculated. Correlations that make electrons heavier are left out."], "caution": "The crystal's structure or ground state is in some doubt; see the notes after the results.", "values": {"plasma_frequency_eV": 7.29, "rms_fermi_velocity_1e5_m_per_s": 10.4, "resistivity_times_mean_free_path_1e-16_ohm_m2": 10.4, "lowest_plasma_frequency_eV": 6.86, "highest_plasma_frequency_eV": 8.09, "resistivity_times_mean_free_path_along_best_axis_1e-16_ohm_m2": 9.62, "resistivity_times_mean_free_path_along_worst_axis_1e-16_ohm_m2": 10.9}, "structure": {"cell": {"a": 3.095, "c": 6.876}, "sites": [["Mg", "2g", 0, 0, 0.2371], ["Pt", "1c", 0.5, 0.5, 0], ["Au", "1d", 0.5, 0.5, 0.5]], "relaxed_in": "r²SCAN", "starting_structure": "a calculated one from the Alexandria database"}, "ground_state": {"method": "r²SCAN", "program": "dft", "energy_above_hull_meV_per_atom": 12, "magnetic_order": "none"}, "notes_on_the_results": {"notes": ["The plasma frequency is 6.86 eV in the ab plane and 8.09 along c, with a root mean square of 7.29. On their own k-mesh, these sums have 0.31 states per eV and atom at the Fermi level.", "The resistivity times λ is 10.9 × 10⁻¹⁶ Ω m² in the ab plane and 9.62 along c, with a harmonic mean of 10.4.", "The remaining notes are on the crystal's structure and ground state.", "The crystal's relaxation began in space group Pmmm with 4 atoms in the primitive cell, and ended within 0.03 Å of the higher symmetry of space group P4/mmm.", "Learned potentials relaxed some other structures of this formula and put them higher, and DFT didn't calculate them, so one may still be lower."]}, "run_times": {"this_property": ["r²SCAN single point with band energies, 4 runs (4 atoms, 648 k-points): from 10 s (bands at 198 k-points) to 13 s (bands at 512 k-points) on 4 vCPUs (AMD EPYC), summing to 46 s.", "r²SCAN single point with band energies (4 atoms, 648 k-points, bands at 1,270 k-points): 9 s on 16 vCPUs (AMD EPYC).", "BoltzTraP2, band interpolation and Boltzmann transport, 3 runs (4 atoms, 4 bands): from 8 s (198 irreducible k-points) to 12 s (1,270 irreducible k-points) on 4 vCPUs (AMD EPYC), summing to 28 s.", "Together these used 7.3 vCPU-minutes."]}}